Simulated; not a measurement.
{"formula": "MgSiN2", "space_group": "I-42d", "property": "electronic permittivity and Born charges", "method": {"name": "HSE06 perturbation theory, with the ions held, on the structure from r²SCAN", "program": "dft", "known_error": "In our tests of HSE06 on 19 crystals without moments, the electronic permittivity was typically 2% from the measured one, and at worst 35% too low."}, "notes": ["The indices and the reflectance, at normal incidence, hold well below the gap and above the vibrations, and the polarisability is by Clausius and Mossotti's relation. A single permittivity is a mean over directions, and the single index and the reflectance follow from the mean electronic permittivity. The principal indices are listed lowest first, and the birefringence is their spread.", "Tensors have x along a and y in the plane of a and b, and a Born tensor is that of the atom at its site's listed position, with a row for each direction of the field.", "The structure's stability wasn't tested in HSE06.", "The remaining notes are on the crystal's structure and ground state.", "The gap in r²SCAN is typically 20 to 30% too narrow, by our tests."], "caution": "Some of these results are doubtful; see the notes after them.", "structure": {"cell": {"a": 4.592, "c": 8.012}, "sites": [["Mg", "4a", 0, 0, 0], ["Si", "4b", 0, 0, 0.5], ["N", "8d", 0.3126, 0.25, 0.125]], "relaxed_in": "r²SCAN", "starting_structure": "a calculated one from the Materials Project"}, "values": {"electronic_permittivity": 4.08, "refractive_index": 2.02, "principal_refractive_indices": [2.0, 2.0, 2.06], "birefringence": 0.06, "reflectance_below_the_gap": 0.114, "electronic_polarisability_Å3_per_formula_unit": 5.11, "electronic_permittivity_tensor": [[4.0, 0, 0], [0, 4.0, 0], [0, 0, 4.24]], "born_charges_e": [{"site": "Mg", "mean": 2.0, "tensor": [[1.99, 0.05, 0], [-0.05, 1.99, 0], [0, 0, 2.0]]}, {"site": "Si", "mean": 3.1, "tensor": [[3.02, -0.27, 0], [0.27, 3.02, 0], [0, 0, 3.25]]}, {"site": "N", "mean": -2.55, "tensor": [[-2.29, 0, 0], [0, -2.72, 0.65], [0, 0.66, -2.63]]}]}, "ground_state": {"method": "r²SCAN", "program": "dft", "energy_above_hull_meV_per_atom": 33, "magnetic_order": "none"}, "notes_on_the_results": {"notes": ["Those differ slightly, which adds to the error of any difference between the runs, and can by itself fail a check.", "The field's first k-mesh was too coarse, so HSE06's response is from a finer one.", "The remaining notes are on the crystal's structure and ground state.", "The crystal lies 33 meV per atom above another structure of this formula, one from the Materials Project in space group Pna2_1."]}, "run_times": {"this_property": ["HSE06 single point (8 atoms, 32 k-points): 7 s on 16 vCPUs (AMD EPYC).", "HSE06 DFPT permittivity and Born charges with their ground state (8 atoms, 32 k-points): 96 s on 16 vCPUs (AMD EPYC).", "HSE06 DFPT permittivity and Born charges with their ground state (8 atoms, 5×5×5 k-mesh, further k-points of its own for the field's response): 28 s on 16 vCPUs (AMD EPYC).", "Together these used 35 vCPU-minutes."]}}